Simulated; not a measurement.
{"formula": "MoAl5", "space_group": "P6_322", "property": "Bader charges", "method": {"name": "r²SCAN, with Bader's analysis of the density", "program": "our DFT code", "known_error": "In our tests on over 100 crystals, our DFT code's and VASP's mean charges of an element differed by 0.01 e in the median, and by about 0.3 e at most, in perchlorates, where our DFT code's match a calculation with all the electrons."}, "notes": ["Sites are numbered by element in the order of the structure's list, and are given only where an element's atoms differ by 0.05 e or more.", "A Bader charge is not an oxidation state: in a salt it's usually smaller, and in an alloy it also counts how the atoms share the space.", "Our own script averages the atoms' charges, and gives any maximum of the density on a bond between two like atoms of a non-metal or metalloid to those atoms.", "Electrons between the atoms, as in an electride, count as an atom's unless the density has a maximum there."], "values": {"mean_charges_e": {"Mo": -1.98, "Al": 0.4}, "charges_of_unlike_sites_e": {"Al1": 0.88, "Al2": 0.56, "Al3": 0.18}, "mean_basin_volumes_Å3": {"Mo": 25.3, "Al": 13.1}}, "structure": {"cell": {"a": 4.873, "c": 8.83}, "sites": [["Mo", "2c", "1/3", "2/3", 0.25], ["Al", "2b", 0, 0, 0.25], ["Al", "2d", "1/3", "2/3", 0.75], ["Al", "6g", 0.6629, 0, 0]], "relaxed_in": "r²SCAN", "starting_structure": "a measured one from the Crystallography Open Database"}, "ground_state": {"method": "r²SCAN", "program": "our DFT code", "energy_above_hull_meV_per_atom": 0, "magnetic_order": "none"}, "run_times": {"this_property": ["Our DFT code, r²SCAN single point with Bader charges (12 atoms, 600 k-points): 4.5 min on 4 vCPUs (Intel Xeon)."]}}